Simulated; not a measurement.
{"formula": "AgCrF4", "space_group": "Cmmm", "property": "refractive index and optical absorption", "method": {"name": "r²SCAN+U by independent particles, moved to HSE06's gap, without excitons, local fields, phonons or spin–orbit coupling", "program": "dft", "known_error": "We have no test on magnets, and in our tests on 54 other crystals with direct gaps over 1.2 eV, it missed the refractive index measured below the gap by 3% on average."}, "notes": ["In a magnet one shift for all transitions is crude, and those within an ion's own shell, which colour many such crystals, are missing.", "The onsets share the error of HSE06's gap. In our tests on 44 magnetic insulators of 3d metals, HSE06 missed the measured gap, mostly an edge of absorption, by 0.7 eV on average, and was usually too wide.", "Coordinates of k are in the reciprocal axes of the conventional cell.", "The remaining notes are on the crystal's structure and ground state.", "In our tests on five chlorides and bromides, the gap in r²SCAN with a U was up to 1.5 eV too narrow. We have tested no fluoride, whose gap may be several eV too narrow.", "r²SCAN+U can choose the wrong magnetic order, or give one to a crystal that really has none."], "caution": "The crystal's structure or ground state is in some doubt; see the notes after the results.", "values": {"refractive_index_at_long_wavelengths": 1.63, "electronic_permittivity": 2.65, "refractive_index_at_589_nm": 1.65, "refractive_index_at_589_nm_by_polarisation": {"along a": 1.72, "along b": 1.59, "along c": 1.65}, "birefringence_at_long_wavelengths": 0.113, "birefringence_at_589_nm": 0.127, "abbe_number": 33, "onset_of_direct_absorption_at_1_per_μm_eV": 4.23, "onset_above_band_gap_eV": 0.37, "onset_of_direct_absorption_at_10_per_μm_eV": 4.71, "direct_absorption_at_589_nm_per_μm": 0, "efficiency_of_an_ideal_solar_cell_0.5_μm_thick_by_direct_absorption_percent": 0.0}, "structure": {"cell": {"a": 7.428, "b": 7.587, "c": 3.022}, "sites": [["Ag", "2a", 0, 0, 0], ["Cr", "2c", 0.5, 0, 0.5], ["F", "4h", 0.2478, 0, 0.5], ["F", "4i", 0, 0.3363, 0]], "relaxed_in": "r²SCAN+U (U = 1 eV on Cr)", "starting_structure": "a calculated one from the Alexandria database"}, "ground_state": {"method": "r²SCAN+U", "program": "dft", "energy_above_hull_meV_per_atom": 62, "magnetic_order": "ferromagnetic", "kind_of_order_is_decided_in_this_method": false}, "notes_on_the_results": {"notes": ["Every transition is moved up by 1.56 eV, which makes the least direct gap 3.86 eV, as in HSE06. That is also its band gap.", "The transition across r²SCAN+U's least direct gap, at the zone-boundary point k = (0, 1, 0), is forbidden or nearly so: its Kane energy 2|p|²/m is under 0.01 eV. No transition at that point up to 3.0 eV higher has a mean Kane energy of 1 eV.", "Direct absorption that is under 1 per μm, but can still matter in a thick piece, begins at the least direct gap of 3.86 eV.", "Some polarisation reaches 1 per μm at 4.21 eV, and at 4.56 eV all of them do, a spread of 0.35 eV. By axis, it is first reached at 4.21 eV along a, 4.27 eV along b and 4.56 eV along c.", "Up to 11 eV, the mean ε₂, smoothed by 0.1 eV, has 5 peaks, of which the lowest in energy and the most prominent are 1.3 at 5.2 eV, 1.2 at 6.0 eV, 3.1 at 8.9 eV and 3.7 at 9.8 eV.", "The remaining notes are on the crystal's structure and ground state.", "Another structure of this formula, one from OQMD in space group Pmna, lies 32 meV per atom below the crystal.", "The magnetic order is undecided, since the lowest states are too close to rank with confidence.", "The gap depends on the order: in r²SCAN+U and on the same k-points, another state, with opposed spins and no net moment, has a gap that is 0.30 eV wider."]}, "run_times": {"this_property": ["HSE06 single point with band energies (6 atoms, 105 k-points, bands at 8 k-points, spin-polarised): 28 s on 16 vCPUs (Intel Xeon).", "r²SCAN+U single point with independent-particle optics (6 atoms, 448 k-points, 112-point k-mesh for the optics, 56 bands, k·p interpolation between the k-points, spin-polarised): 27 s on 4 vCPUs (AMD EPYC).", "r²SCAN+U single point with independent-particle optics (6 atoms, 448 k-points, 1 k-point for the optics, 15 empty bands, spin-polarised): 19 s on 4 vCPUs (AMD EPYC).", "Together these used 11 vCPU-minutes."]}}